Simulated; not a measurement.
{"formula": "NbNiP", "space_group": "Pnma", "property": "shifts of the vibrations at Γ with pressure", "method": {"name": "harmonic modes at Γ, from force constants by perturbation theory in r²SCAN, in cells with 2% less and more volume, with the shape and atoms relaxed", "program": "The DFT code, with our own scripts for the modes and their slopes", "known_error": "In our only test on a metal, Sb, the slope was nearly twice the measured one, while in 14 insulators without moments, half of 62 measured slopes, all under 10 cm⁻¹ per GPa, were met within 0.4."}, "notes": ["A Grüneisen parameter is −d ln ν/d ln V, and a slope is that times the frequency over the bulk modulus, both at zero pressure and 0 K.", "In our tests, two codes' Grüneisen parameters differed by up to 0.15 for lines above 170 cm⁻¹, and mostly by up to 0.4 for those from 90 to 150, and none under 90 was compared. For a line near 90 cm⁻¹ that pressure softens fast, they were −5.9 and −4.4.", "In our tests on 20 non-magnetic metals in r²SCAN, 1.5 times the k-points along each axis changed the highest line's Grüneisen parameter by 3% or less in 18, and by 10 and 14% in the other two.", "The k-points can move a metal's low modes far: in our tests a denser mesh raised one by half in one metal, and made a large imaginary one real in another."], "caution": "Some of these results are doubtful; see the notes after them.", "structure": {"cell": {"a": 6.115, "b": 3.577, "c": 7.057}, "sites": [["Nb", "4c", 0.0209, 0.25, 0.1667], ["Ni", "4c", 0.1508, 0.25, 0.5684], ["P", "4c", 0.2842, 0.25, 0.8791]], "relaxed_in": "r²SCAN", "starting_structure": "a calculated one from the Materials Project"}, "values": {"highest_mode_slope_cm-1_per_GPa": 2.7, "highest_mode_gruneisen_parameter": 1.54, "least_gruneisen_parameter_of_modes_from_50_cm-1": 1.3, "modes": [{"frequency_cm-1": 125, "symmetry": "Ag", "allowed_in": "Raman", "gruneisen_parameter": 1.3, "slope_cm-1_per_GPa": 0.7, "kinetic_energy_and_motion": "Ni 52%, Nb 33%"}, {"frequency_cm-1": 129, "symmetry": "B1g", "allowed_in": "Raman", "gruneisen_parameter": 3.2, "slope_cm-1_per_GPa": 1.8, "kinetic_energy_and_motion": "Nb 60%, Ni 40%"}, {"frequency_cm-1": 130, "symmetry": "B1u", "allowed_in": "infrared", "gruneisen_parameter": 2.7, "slope_cm-1_per_GPa": 1.5, "kinetic_energy_and_motion": "Ni 53%, Nb 40%"}, {"frequency_cm-1": 148, "symmetry": "Au", "allowed_in": "neither Raman nor infrared", "gruneisen_parameter": 2.5, "slope_cm-1_per_GPa": 1.6, "kinetic_energy_and_motion": "Ni 89%"}, {"frequency_cm-1": 162, "symmetry": "B2g", "allowed_in": "Raman", "gruneisen_parameter": 2.4, "slope_cm-1_per_GPa": 1.6, "kinetic_energy_and_motion": "Ni 52%, Nb 44%"}, {"frequency_cm-1": 169, "symmetry": "B3u", "allowed_in": "infrared", "gruneisen_parameter": 2.3, "slope_cm-1_per_GPa": 1.7, "kinetic_energy_and_motion": "Nb 50%, Ni 50%"}, {"frequency_cm-1": 177, "symmetry": "B3g", "allowed_in": "Raman", "gruneisen_parameter": 2.07, "slope_cm-1_per_GPa": 1.6, "kinetic_energy_and_motion": "Ni 88%"}, {"frequency_cm-1": 178, "symmetry": "B1g", "allowed_in": "Raman", "gruneisen_parameter": 1.6, "slope_cm-1_per_GPa": 1.2, "kinetic_energy_and_motion": "Ni 46%, Nb 32%, P 22%"}, {"frequency_cm-1": 183, "symmetry": "Au", "allowed_in": "neither Raman nor infrared", "gruneisen_parameter": 2.22, "slope_cm-1_per_GPa": 1.7, "kinetic_energy_and_motion": "Nb 99%"}, {"frequency_cm-1": 187, "symmetry": "B3u", "allowed_in": "infrared", "gruneisen_parameter": 2.63, "slope_cm-1_per_GPa": 2.1, "kinetic_energy_and_motion": "Nb 51%, Ni 46%"}, {"frequency_cm-1": 189, "symmetry": "Ag", "allowed_in": "Raman", "gruneisen_parameter": 1.98, "slope_cm-1_per_GPa": 1.6, "kinetic_energy_and_motion": "Nb 69%, Ni 26%"}, {"frequency_cm-1": 196, "symmetry": "B2g", "allowed_in": "Raman", "gruneisen_parameter": 1.97, "slope_cm-1_per_GPa": 1.7, "kinetic_energy_and_motion": "Ni 80%"}, {"frequency_cm-1": 200, "symmetry": "B3g", "allowed_in": "Raman", "gruneisen_parameter": 2.31, "slope_cm-1_per_GPa": 2.0, "kinetic_energy_and_motion": "Nb 100%"}, {"frequency_cm-1": 203, "symmetry": "Ag", "allowed_in": "Raman", "gruneisen_parameter": 1.72, "slope_cm-1_per_GPa": 1.5, "kinetic_energy_and_motion": "Ni 64%, P 19%, Nb 17%"}, {"frequency_cm-1": 211, "symmetry": "B1u", "allowed_in": "infrared", "gruneisen_parameter": 2.11, "slope_cm-1_per_GPa": 1.9, "kinetic_energy_and_motion": "Nb 49%, Ni 45%"}, {"frequency_cm-1": 211, "symmetry": "B2u", "allowed_in": "infrared", "gruneisen_parameter": 2.47, "slope_cm-1_per_GPa": 2.2, "kinetic_energy_and_motion": "Ni 60%, Nb 40%"}, {"frequency_cm-1": 220, "symmetry": "Ag", "allowed_in": "Raman", "gruneisen_parameter": 1.95, "slope_cm-1_per_GPa": 1.9, "kinetic_energy_and_motion": "Nb 61%, Ni 38%"}, {"frequency_cm-1": 221, "symmetry": "B2g", "allowed_in": "Raman", "gruneisen_parameter": 1.96, "slope_cm-1_per_GPa": 1.9, "kinetic_energy_and_motion": "Nb 85%"}, {"frequency_cm-1": 235, "symmetry": "B3u", "allowed_in": "infrared", "gruneisen_parameter": 2.1, "slope_cm-1_per_GPa": 2.1, "kinetic_energy_and_motion": "Ni 55%, Nb 36%"}, {"frequency_cm-1": 237, "symmetry": "B2g", "allowed_in": "Raman", "gruneisen_parameter": 2.21, "slope_cm-1_per_GPa": 2.2, "kinetic_energy_and_motion": "Ni 51%, Nb 44%"}, {"frequency_cm-1": 237, "symmetry": "B1u", "allowed_in": "infrared", "gruneisen_parameter": 2.1, "slope_cm-1_per_GPa": 2.1, "kinetic_energy_and_motion": "Nb 51%, Ni 42%"}, {"frequency_cm-1": 312, "symmetry": "B1u", "allowed_in": "infrared", "gruneisen_parameter": 2.38, "slope_cm-1_per_GPa": 3.2, "kinetic_energy_and_motion": "P 73%, Ni 25%; stretches Ni–P"}, {"frequency_cm-1": 338, "symmetry": "B2g", "allowed_in": "Raman", "gruneisen_parameter": 1.98, "slope_cm-1_per_GPa": 2.9, "kinetic_energy_and_motion": "P 88%; stretches Ni–P"}, {"frequency_cm-1": 340, "symmetry": "B3u", "allowed_in": "infrared", "gruneisen_parameter": 2.0, "slope_cm-1_per_GPa": 2.9, "kinetic_energy_and_motion": "P 88%; stretches Ni–P"}, {"frequency_cm-1": 342, "symmetry": "Ag", "allowed_in": "Raman", "gruneisen_parameter": 2.13, "slope_cm-1_per_GPa": 3.1, "kinetic_energy_and_motion": "P 79%; stretches Ni–P"}, {"frequency_cm-1": 357, "symmetry": "B3g", "allowed_in": "Raman", "gruneisen_parameter": 2.17, "slope_cm-1_per_GPa": 3.3, "kinetic_energy_and_motion": "P 88%; stretches Ni–P"}, {"frequency_cm-1": 364, "symmetry": "B3u", "allowed_in": "infrared", "gruneisen_parameter": 1.83, "slope_cm-1_per_GPa": 2.9, "kinetic_energy_and_motion": "P 84%; stretches Ni–P"}, {"frequency_cm-1": 365, "symmetry": "Au", "allowed_in": "neither Raman nor infrared", "gruneisen_parameter": 2.02, "slope_cm-1_per_GPa": 3.2, "kinetic_energy_and_motion": "P 89%; stretches Ni–P"}, {"frequency_cm-1": 368, "symmetry": "B2u", "allowed_in": "infrared", "gruneisen_parameter": 2.04, "slope_cm-1_per_GPa": 3.2, "kinetic_energy_and_motion": "P 83%; stretches Ni–P"}, {"frequency_cm-1": 372, "symmetry": "B1g", "allowed_in": "Raman", "gruneisen_parameter": 2.19, "slope_cm-1_per_GPa": 3.5, "kinetic_energy_and_motion": "P 78%; stretches Ni–P"}, {"frequency_cm-1": 376, "symmetry": "Ag", "allowed_in": "Raman", "gruneisen_parameter": 1.89, "slope_cm-1_per_GPa": 3.0, "kinetic_energy_and_motion": "P 81%; stretches Ni–P"}, {"frequency_cm-1": 403, "symmetry": "B1u", "allowed_in": "infrared", "gruneisen_parameter": 1.59, "slope_cm-1_per_GPa": 2.7, "kinetic_energy_and_motion": "P 91%; stretches Ni–P"}, {"frequency_cm-1": 408, "symmetry": "B2g", "allowed_in": "Raman", "gruneisen_parameter": 1.54, "slope_cm-1_per_GPa": 2.7, "kinetic_energy_and_motion": "P 97%; stretches Ni–P"}], "bulk_modulus_GPa": 233, "percent_change_of_axes_for_1_percent_of_volume": {"a": 0.34, "b": 0.29, "c": 0.38}}, "ground_state": {"method": "r²SCAN", "program": "dft", "energy_above_hull_meV_per_atom": 0, "magnetic_order": "none"}, "notes_on_the_results": {"notes": ["If it's really a metal, free electrons largely hide the infrared lines.", "A separate calculation of its harmonic spectrum, by frozen waves, found no imaginary mode at its own wavevectors."]}, "run_times": {"this_property": ["r²SCAN relaxation in a fixed cell, 6 runs (12 atoms, 588 k-points): from 8 s (2 steps) to 20 s (4 steps) on 16 vCPUs (AMD EPYC), summing to 99 s.", "r²SCAN DFPT Γ-point phonons with their ground state, 3 runs (12 atoms, 588 k-points): 22 to 24 min each on 16 vCPUs (AMD EPYC), summing to 68 min.", "Together these used 19 vCPU-hours."]}}